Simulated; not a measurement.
{"formula": "Ba2Pd6AuGe", "space_group": "C2/m", "property": "orbital make-up of the electronic states", "method": {"name": "r²SCAN, with Löwdin's projections of the states", "program": "our DFT code", "known_error": "In our tests on 61 crystals, our DFT code and VASP agreed within 0.05 eV on a centre and 1 point on a share nine times in ten, but another choice of orbitals often changes a share by 10 to 60% of itself, and typically moves a centre by 0.1 eV, or by 0.3 for an early metal's d and 0.7 for a metal's p."}, "notes": ["Our DFT code projects the states on free atoms' orbitals, made orthogonal by Löwdin's method, and our own script averages over energy, so counts and shares are approximate.", "A shell's centre is the mean energy of the middle 80% of its filled states, over all its element's atoms, and its marks are the means around their 10% and 90% points. Its count includes its share of the bonds, so a formally empty shell has one too.", "Energies are from the Fermi level, and states are counted down to −12 eV, or −17 for Ba 5p, Ge 4s and Ge 4p. A shell may have gaps between its marks, so its centre is a mean and needn't be a level. Weight in a distant band can pull a mark far out, and the centre too.", "Densities of states are of both spins, and are converged to about 5%, except beside narrow peaks and in dips. Those at the Fermi level are averaged over about 0.1 eV, so beside a steep edge they take in its tail.", "The rest of the states lies in shells that aren't named, such as most elements' outer s, or in no orbital, as between the atoms. Most metals' empty p shells aren't projected on, so their neighbours' counts and shares take in part of that weight.", "The empty d shell of Ba is projected on for the shares, and not for the counts.", "The d shell of Ba is wide enough to take in part of the neighbours' states, so its weight at the Fermi level can be too high.", "These states are calculated without spin–orbit coupling, which would split Au 5d and Ba 5p."], "structure": {"cell": {"a": 12.164, "b": 5.55, "c": 8.686, "beta": 130.93}, "sites": [["Ba", "4i", 0.2649, 0, 0.8074], ["Pd", "4i", 0.2519, 0, 0.4012], ["Pd", "8j", 0.0144, 0.2461, 0.284], ["Au", "2a", 0, 0, 0], ["Ge", "2d", 0, 0.5, 0.5]], "relaxed_in": "r²SCAN", "starting_structure": "a calculated one from the Alexandria database"}, "values": {"filled_shells": {"Ba 5p": {"electrons_per_atom": 6.0, "centre_eV": -13.37, "lower_mark_eV": -13.5, "upper_mark_eV": -12.9}, "Pd 4d": {"electrons_per_atom": 9.5, "centre_eV": -2.55, "lower_mark_eV": -4.3, "upper_mark_eV": -1.2}, "Au 5d": {"electrons_per_atom": 9.7, "centre_eV": -4.3, "lower_mark_eV": -5.3, "upper_mark_eV": -2.3}, "Ge 4s": {"electrons_per_atom": 1.5, "centre_eV": -9.17, "lower_mark_eV": -9.7, "upper_mark_eV": -3.4}, "Ge 4p": {"electrons_per_atom": 2.8, "centre_eV": -3.44, "lower_mark_eV": -5.5, "upper_mark_eV": -0.7}}, "states_at_the_fermi_level_per_eV_per_atom": 0.33, "mean_states_per_eV_per_atom_in_ranges_from_the_fermi_level": {"−1.5 to 0 eV": 0.8, "−0.3 to 0 eV": 0.29, "0 to 0.3 eV": 0.33, "0 to 1.5 eV": 0.34}, "shares_at_the_fermi_level_percent": {"Pd 4d": 33, "Ge 4p": 18, "Ba 5d": 12, "Au 5d": 2, "Ge 4s": 1, "the rest": 33}, "states_at_the_fermi_level_per_eV_per_atom_of_its_element": {"Ba 5d": 0.2, "Pd 4d": 0.18, "Au 5d": 0.065, "Ge 4s": 0.041, "Ge 4p": 0.59}}, "ground_state": {"method": "r²SCAN", "program": "our DFT code", "energy_above_hull_meV_per_atom": 28, "magnetic_order": "none"}, "notes_on_the_results": {"notes": ["Within 1.5 eV of the Fermi level the density of states, per eV and atom and averaged over about 0.1 eV, is highest (2.27) at the lower end of that range. Within 1.5 eV of the Fermi level it is lowest (0.25) at −0.40 eV."]}, "run_times": {"this_property": ["Our DFT code, r²SCAN single point with density of states, 2 runs (10 atoms, 8×8×8 k-mesh, 14×14×14 k-mesh for the density of states): 79 to 99 s each on 16 vCPUs (AMD EPYC).", "Of these, the runs added for the analysis of the shells (methods run: r²SCAN) used 26 vCPU-minutes.", "Of these, the runs added for the analysis of the Fermi level (methods run: r²SCAN) used 21 vCPU-minutes.", "A calculation may also rest on runs that weren't added for it."]}}